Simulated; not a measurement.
{"formula": "C10H8Cu3I3N2S", "space_group": "P-1", "property": "relaxed structure and formation energy", "method": {"name": "r²SCAN+rVV10", "program": "dft", "known_error": "On molecular and organic crystals with hydrogen in our tests, none with a Hubbard U, it put 14 formation energies 0.1 eV per atom below their measured enthalpies, and made volumes 5% too small, on average. Its competing phases and elements may have used any of our builds. Put on one zero, their energies agreed within 0.13 meV per atom in nine of ten, but about one magnetic run in fifty ended in another state."}, "notes": ["The values with spin–orbit coupling rest on a further run, with no atom moved. All the others leave it out.", "The hull is built from a list of measured and predicted phases of these elements, in the same method. Most of those were relaxed by a learned potential and then loosely by DFT, which in a few left the potential's cell as it was.", "In our tests the cohesive energies of 22 transition metals missed by 0.4 eV per atom on average, and a compound carries its elements' errors in proportion.", "The formation energy leaves out zero-point energy, which matters with so much hydrogen.", "An organic compound can lie far above the hull and still keep, since its bonds change only over high barriers.", "The groups are judged by their atoms' distances, and leave out bonds to metals.", "A label such as N1 counts that element's sites, in the structure's order.", "Our list of phases has no other structure of this formula, so none was compared.", "r²SCAN binds monovalent Cu in halides too weakly against divalent Cu and the metal, by 0.3 to 0.5 eV for each Cu atom in our tests against measurement. So it makes the real CuCl, CuBr and CuI unstable, and halides with less Cu too stable.", "r²SCAN+rVV10 puts Cu's and Ag's filled d levels too high, so such a compound's gap is typically 0.6 to 1.1 eV too narrow, and can close."], "structure": {"cell": {"a": 9.6, "b": 9.935, "c": 10.126, "alpha": 61.63, "beta": 62.34, "gamma": 80.67}, "sites": [["N", "2i", 0.0528, 0.3207, 0.361], ["N", "2i", 0.3321, 0.7359, 0.0604], ["H", "2i", 0.0383, 0.3561, 0.1495], ["H", "2i", 0.0844, 0.3059, 0.5559], ["H", "2i", 0.1505, 0.8593, 0.0127], ["H", "2i", 0.2014, 0.6046, 0.9637], ["H", "2i", 0.2487, 0.5505, 0.389], ["H", "2i", 0.2903, 0.1442, 0.1123], ["H", "2i", 0.3218, 0.1006, 0.7988], ["H", "2i", 0.4779, 0.3736, 0.8975], ["Cu", "2i", 0.0841, 0.8786, 0.4903], ["Cu", "2i", 0.3226, 0.9506, 0.5163], ["Cu", "2i", 0.4663, 0.6448, 0.4691], ["C", "2i", 0.0853, 0.4039, 0.1984], ["C", "2i", 0.1109, 0.3755, 0.4249], ["C", "2i", 0.1755, 0.5422, 0.0951], ["C", "2i", 0.2031, 0.5123, 0.3315], ["C", "2i", 0.2347, 0.5957, 0.1646], ["C", "2i", 0.2745, 0.8671, 0.9798], ["C", "2i", 0.3705, 0.9983, 0.8628], ["C", "2i", 0.413, 0.1381, 0.088], ["C", "2i", 0.4671, 0.0028, 0.1809], ["C", "2i", 0.4858, 0.7343, 0.0305], ["S", "2i", 0.3396, 0.8432, 0.3477], ["I", "2i", 0.04, 0.9639, 0.7253], ["I", "2i", 0.2654, 0.416, 0.7247], ["I", "2i", 0.4762, 0.2244, 0.3704]], "relaxed_in": "r²SCAN+rVV10", "before_relaxation": {"source": "a measured one from the Crystallography Open Database", "space_group": "P-1", "cell": {"a": 9.745, "b": 10.221, "c": 10.287, "alpha": 60.88, "beta": 61.96, "gamma": 81.09}, "sites": [["N", "2i", 0.0544, 0.3249, 0.3662], ["N", "2i", 0.3331, 0.7355, 0.0611], ["H", "2i", 0.0411, 0.3732, 0.1636], ["H", "2i", 0.0921, 0.3201, 0.5375], ["H", "2i", 0.1716, 0.866, 0.0124], ["H", "2i", 0.1942, 0.6024, 0.9903], ["H", "2i", 0.2467, 0.5446, 0.378], ["H", "2i", 0.3104, 0.1405, 0.1098], ["H", "2i", 0.3327, 0.0814, 0.8157], ["H", "2i", 0.4777, 0.3515, 0.9134], ["Cu", "2i", 0.0809, 0.8771, 0.4826], ["Cu", "2i", 0.3319, 0.95, 0.5297], ["Cu", "2i", 0.4647, 0.6527, 0.4738], ["C", "2i", 0.0833, 0.4083, 0.2066], ["C", "2i", 0.1136, 0.3773, 0.4258], ["C", "2i", 0.1748, 0.5464, 0.1015], ["C", "2i", 0.2059, 0.5122, 0.3318], ["C", "2i", 0.2349, 0.5965, 0.1676], ["C", "2i", 0.2774, 0.8653, 0.9841], ["C", "2i", 0.3733, 0.9935, 0.8666], ["C", "2i", 0.4142, 0.1385, 0.089], ["C", "2i", 0.4657, 0.0046, 0.1795], ["C", "2i", 0.4862, 0.7359, 0.0279], ["S", "2i", 0.3392, 0.8467, 0.3451], ["I", "2i", 0.0435, 0.9548, 0.7229], ["I", "2i", 0.2733, 0.4118, 0.7203], ["I", "2i", 0.4792, 0.2288, 0.3626]]}}, "values": {"formation_energy_eV_per_atom": -0.031, "energy_above_hull_meV_per_atom": 230, "cohesive_energy_eV_per_atom": 4.67, "band_gap_eV": 1.21, "gap_is_direct": false, "least_direct_gap_eV": 1.26, "density_g_per_cm3": 3.36, "volume_Å3_per_atom": 13.9, "magnetic_order": "none", "formation_energy_with_spin_orbit_eV_per_atom": -0.028, "band_gap_with_spin_orbit_eV": 1.18, "least_direct_gap_with_spin_orbit_eV": 1.22, "covalent_groups_of_non_metals_per_formula_unit": {"C10H8N2S": 1}, "dimensions_of_bonding": 3, "is_polar": false, "nearest_neighbours_Å": {"H–C": 1.08, "N–C": 1.34, "C–C": 1.36, "C–S": 1.74, "N–Cu": 2.02, "Cu–S": 2.27, "Cu–I": 2.58}, "neighbours": {"N1": "2 C at 1.34 Å (118° apart) and 1 Cu at 2.02 Å", "N2": "3 C (2 at 1.36 and 1 at 1.43 Å)", "H1, H2, H3, H4, H5, H6, H7 and H8": "1 C at 1.08 Å", "Cu1": "1 N at 2.02 Å, 1 S at 2.27 Å (N–Cu–S 112°), 2 Cu at 2.66 and 2.71 Å and 2 I at 2.68 and 2.72 Å [CuNSI₂ tetrahedron, angles 100 to 120°]", "Cu2": "1 S at 2.34 Å, 3 I (1 at 2.58, 1 at 2.67 and 1 at 2.69 Å), 1 Cu at 2.66 Å and 1 C at 2.81 Å [CuSI₃ tetrahedron, angles 97 to 120°]", "Cu3": "1 S at 2.28 Å, 3 I (2 at 2.60 and 1 at 2.78 Å) and 1 Cu at 2.67 Å [CuSI₃ tetrahedron, angles 96 to 118°]", "C1, C2, C6 and C10": "1 H at 1.08 Å, 1 N at 1.34 to 1.36 Å and 1 C at 1.36 to 1.38 Å (N–C–C 121 to 123°)", "C3, C4, C7 and C8": "1 H at 1.08 Å and 2 C at 1.36 to 1.41 Å (C–C–C 118 to 120°)", "C5": "2 C at 1.38 and 1.39 Å and 1 N at 1.43 Å", "C9": "2 C at 1.41 Å (118° apart), 1 S at 1.74 Å and 1 Cu at 2.81 Å", "S": "1 C at 1.74 Å and 3 Cu (1 at 2.27, 1 at 2.28 and 1 at 2.34 Å)", "I1": "3 Cu (1 at 2.58, 1 at 2.68 and 1 at 2.72 Å)", "I2": "2 Cu at 2.60 Å (62° apart)", "I3": "3 Cu (1 at 2.67, 1 at 2.69 and 1 at 2.78 Å)"}, "lowest_mixture_of_other_formulas": [{"formula": "NH4I", "space_group": "P4/nmm", "share_of_atoms": 0.444, "formation_energy_eV_per_atom": -0.499, "structure_is_from": "the Materials Project"}, {"formula": "C", "share_of_atoms": 0.37}, {"formula": "Cu3S2", "space_group": "P-42_1m", "share_of_atoms": 0.093, "formation_energy_eV_per_atom": -0.267, "structure_is_by_analogy": true}, {"formula": "Cu4I5", "space_group": "I-4", "share_of_atoms": 0.067, "formation_energy_eV_per_atom": -0.215, "structure_is_from": "OQMD"}, {"formula": "Cu", "share_of_atoms": 0.026}], "energy_above_that_mixture_meV_per_atom": 230}, "measured": ["Measured at an unlisted temperature: a = 9.745 Å, b = 10.221 Å, c = 10.287 Å, α = 60.88°, β = 61.96° and γ = 81.09° (Inorganic Chemistry, 2007; COD 4307092). The relaxed volume is 4.6% smaller. In the measured cell, the relaxed fractional coordinates put every atom but H within 0.20 Å of its measured place, and every H within 0.29 Å. A measured place of H is often rough, above all where it was found with X-rays, which hardly see H and put it too near the atom that it is bonded to. One Cu atom's nearest Cu in the measured crystal lies at 2.97 Å, and in the relaxed one those two lie 2.66 Å apart. One Cu atom's nearest S in the measured crystal lies at 2.55 Å, and in the relaxed one those two lie 2.34 Å apart. Either the calculation or the measurement may be at fault, since published coordinates are often much less sure than the cell."], "notes_on_the_results": {"notes": ["DFT reaches this structure both by itself and after a learned potential has taken the relaxation's first steps. No distortion of lower symmetry was looked for, except any that an order of spins or orbitals brings, so the crystal may be unstable against one.", "Through its 1 N, 1 S and 2 I, Cu1 shares edges with 2 Cu, and corners with 2 Cu (Cu–S/I–Cu 99 to 123°). Through its 1 S and 3 I, Cu2 shares edges with 3 Cu, and corners with 2 Cu (Cu–I–Cu 99 to 126°). Through its 1 S and 3 I, Cu3 shares edges with 2 Cu, and corners with 2 Cu (Cu–S/I–Cu 123 to 126°). That count leaves out C.", "The formation energy is relative to N₂ molecules, H₂ molecules, fcc Cu, graphite, orthorhombic S₈ and solid I₂.", "No lower state came from starting with parallel or opposed spins.", "The band gap is indirect, from the zone-boundary point k = (0, 0, 0.5) to the zone-boundary point k = (0, 0.5, 0.5). The least direct gap lies at Γ. Here k is in the reciprocal axes of the conventional cell."]}, "run_times": {"relaxation_and_ground_state": ["The learned potential PET-MAD, first guess at the structure, which DFT may not use (54 atoms): 44 s on 4 vCPUs (AMD EPYC).", "r²SCAN+rVV10 single point, 6 runs (54 atoms): from 8 s (8 k-points, light settings) to 39 s (3×3×3 k-mesh, spin-polarised) on 16 vCPUs (AMD EPYC), summing to 2.2 min.", "r²SCAN+rVV10 relaxation, 2 runs (54 atoms): 25 s (8 k-points, 7 steps) and 34 s (18 k-points, 9 steps) on 16 vCPUs (AMD EPYC).", "r²SCAN+rVV10 single point with band energies, 2 runs (54 atoms, 3×3×3 k-mesh): 36 s (bands at 44 k-points) and 45 s (bands at 68 k-points) on 16 vCPUs (AMD EPYC).", "r²SCAN+rVV10+SOC single point with band energies (54 atoms, 8 k-points, bands at 13 k-points): 38 s on 16 vCPUs (AMD EPYC).", "Together these used 86 vCPU-minutes."]}}